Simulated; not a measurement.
{"formula": "Ca2Ta2O7", "space_group": "Fd-3m", "property": "lattice thermal conductivity", "of": {"temperature_K": 300}, "method": {"name": "the phonons' Boltzmann equation with three-phonon, four-phonon and isotope scattering, and wave-like tunnelling between branches, on forces from r²SCAN", "program": "The DFT code, phono3py 4.13 and FourPhonon 1.3, with our own scripts for the force constants", "known_error": "In our test of r²SCAN near 300 K on 44 crystals that are bonded in three dimensions, it lay typically 13% above single crystals' measured values and 50% above polycrystals', and one in ten was off by a factor of 2."}, "notes": ["The conductivity is a mean over directions, for the perfect lattice as it is at 0 K, whether or not that survives to this temperature.", "The force constants were fitted to the forces in 32 randomly displaced supercells, with Born charges found by perturbation theory with r²SCAN.", "The strongest bonds set the cubic forces' share, which says little of a loosely held atom.", "The carriers' medians are weighted by the heat that each mode carries, and that of the free path needn't be the product of the other two. These medians follow whichever modes still carry the heat, so more scattering can raise them.", "Branches are counted from the lowest at each wavevector.", "The phonons' mesh has 343 wavevectors, and a listed mode's share of the heat is that of all its equivalent wavevectors together. The modes nearest Γ also stand for the longer waves that the mesh misses, so their shares, and those of the lowest frequencies, depend on the mesh. The four-phonon rates are sampled at random, so the lifetime and share of a mode that is scattered mostly that way can be far off.", "Tunnelling between branches is in the conductivity, and is left out of the shares of the heat and of the medians. Tunnelling isn't calculated again for any figure in grains, with one isotope or without four-phonon scattering.", "The grains' walls are taken to scatter every phonon.", "Wavevectors q are in the reciprocal axes of the conventional cell.", "The values leave out spin–orbit coupling.", "The remaining notes are on the crystal's structure and ground state.", "A real form can lie above another if it is made at high pressure or temperature. DFT can also misrank two forms, as r²SCAN puts rutile above anatase, and hcp Co above bcc.", "The gap in r²SCAN is typically 20 to 30% too narrow, by our tests."], "structure": {"origin_choice": 2, "cell": {"a": 10.432}, "sites": [["Ca", "16c", 0, 0, 0], ["Ta", "16d", 0.5, 0.5, 0.5], ["O", "8a", 0.125, 0.125, 0.125], ["O", "48f", 0.4326, 0.125, 0.125]], "relaxed_in": "r²SCAN", "starting_structure": "a measured one from the Crystallography Open Database"}, "values": {"conductivity_W_per_m_K": 3.4, "isotopically_pure_conductivity_W_per_m_K": 3.4, "conductivity_in_100_nm_grains_W_per_m_K": 2.8, "lattice_thermal_diffusivity_mm2_per_s": 1.3, "isochoric_heat_capacity_MJ_per_m3_K": 2.52, "heat_carriers": {"median_free_path_nm": 12, "median_speed_km_per_s": 3.0, "median_lifetime_ps": 4.3, "percent_of_heat_capacity_that_carries_half_the_heat": 1.4}, "frequency_below_which_heat_is_carried_cm-1": {"50%": 69, "90%": 247}, "percent_of_heat_by_frequency_cm-1": {"0 to 50": 17, "50 to 100": 56, "100 to 150": 12, "150 to 200": 2, "200 to 250": 3, "250 to 300": 3, "300 to 350": 2, "over 350": 5}, "percent_of_heat_by_branch": {"1": 15, "2": 26, "3": 22, "4": 6, "5": 2, "6": 3, "7 to 66": 26}, "modes_that_carry_the_most_heat": [{"branch": 3, "at": "q = (2/7, 0, 0)", "equivalent_wavevectors": 6, "frequency_cm-1": 60, "speed_km_per_s": 6.2, "lifetime_ps": 13, "percent_of_heat": 7.9}, {"branch": 3, "at": "q = (1/7, 1/7, 1/7)", "equivalent_wavevectors": 8, "frequency_cm-1": 55, "speed_km_per_s": 6.7, "lifetime_ps": 7.2, "percent_of_heat": 7.2}, {"branch": 2, "at": "q = (1/7, 1/7, 1/7)", "equivalent_wavevectors": 8, "frequency_cm-1": 29, "speed_km_per_s": 3.1, "lifetime_ps": 24, "percent_of_heat": 5.1}, {"branch": 1, "at": "q = (1/7, 1/7, 1/7)", "equivalent_wavevectors": 8, "frequency_cm-1": 29, "speed_km_per_s": 3.1, "lifetime_ps": 24, "percent_of_heat": 5.1}, {"branch": 2, "at": "q = (3/7, 1/7, 1/7)", "equivalent_wavevectors": 24, "frequency_cm-1": 56, "speed_km_per_s": 3.0, "lifetime_ps": 7.4, "percent_of_heat": 3.3}, {"branch": 2, "at": "q = (3/7, 3/7, 1/7)", "equivalent_wavevectors": 24, "frequency_cm-1": 66, "speed_km_per_s": 3.5, "lifetime_ps": 6.1, "percent_of_heat": 3.2}, {"branch": 2, "at": "q = (4/7, 2/7, 2/7)", "equivalent_wavevectors": 24, "frequency_cm-1": 69, "speed_km_per_s": 3.4, "lifetime_ps": 5.2, "percent_of_heat": 2.5}, {"branch": 2, "at": "q = (4/7, 4/7, 2/7)", "equivalent_wavevectors": 24, "frequency_cm-1": 71, "speed_km_per_s": 3.4, "lifetime_ps": 4.3, "percent_of_heat": 2.1}], "heat_capacity_weighted_anharmonic_linewidth_percent_of_frequency": 3.7, "cubic_forces_at_classical_thermal_displacements_percent_of_harmonic": 15, "four_phonon_percent_of_heat_carrying_phonons_scattering": 17, "tunnelling_percent_of_conductivity": 19}, "ground_state": {"method": "r²SCAN", "program": "dft", "energy_above_hull_meV_per_atom": 15, "magnetic_order": "none"}, "notes_on_the_results": {"notes": ["The conductivity would be 23% higher without four-phonon scattering, and unchanged in the relaxation-time approximation.", "Our own correction for the longest sound waves, which phono3py's mesh samples poorly, gives 10% of the conductivity.", "A separate calculation of its harmonic spectrum, by frozen waves, found no imaginary mode at its own wavevectors.", "The remaining notes are on the crystal's structure and ground state.", "The crystal lies 15 meV per atom above another structure of this formula, one built by analogy with a form of Ca₂Nb₂O₇, in space group P2_1."]}, "run_times": {"this_property": ["Drawing of randomly displaced supercells: 1 s on 4 vCPUs (Intel Xeon).", "r²SCAN single point, 24 runs: from 13 s (66 atoms, 9 k-points) to 51 s (110 atoms, 2×2×2 k-mesh) on 16 vCPUs (AMD EPYC), summing to 9.3 min.", "r²SCAN single point, 12 runs: from 23 s (66 atoms, 4 k-points) to 38 s (88 atoms, 2 k-points) on 4 vCPUs (AMD EPYC), summing to 6.4 min.", "r²SCAN DFPT permittivity and Born charges with their ground state (22 atoms, 4×4×4 k-mesh, 4×4×4 k-mesh for the field's response in a reduced basis): 64 s on 16 vCPUs (AMD EPYC).", "phono3py and FourPhonon, phonon Boltzmann transport with three-phonon scattering and randomly sampled four-phonon processes, after a fit of force constants to given forces (22 atoms, 343 three-phonon q-points): 76 s on 16 vCPUs (Intel Xeon).", "Together these used 3.5 vCPU-hours."]}}